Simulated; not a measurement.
{"formula": "IrCl4F6", "space_group": "P2_1/c", "property": "orbital make-up of the electronic states", "method": {"name": "r²SCAN+rVV10, with Löwdin's projections of the states", "program": "our DFT code", "known_error": "In our tests on 61 crystals, our DFT code and VASP agreed within 0.05 eV on a centre and 1 point on a share nine times in ten, but another choice of orbitals often changes a share by 10 to 60% of itself, and typically moves a centre by 0.1 eV, or by 0.3 for an early metal's d and 0.7 for a metal's p."}, "notes": ["Our DFT code projects the states on free atoms' orbitals, made orthogonal by Löwdin's method, and our own script averages over energy, so counts and shares are approximate.", "A shell's centre is the mean energy of the middle 80% of its filled states, over all its element's atoms, and its marks are the means around their 10% and 90% points. Its count includes its share of the bonds, so a formally empty shell has one too.", "What a shell has below the lowest energy that is counted, as in the 2s bands of N, O and F, is left out, so its count can be short.", "Energies are from the Fermi level, and states are counted down to −12 eV. A shell may have gaps between its marks, so its centre is a mean and needn't be a level. Weight in a distant band can pull a mark far out, and the centre too.", "Densities of states are of both spins, and are converged to about 5%, except beside narrow peaks and in dips. Those at the Fermi level are averaged over about 0.1 eV, so beside a steep edge they take in its tail.", "The rest of the states lies in shells that aren't named, such as most elements' outer s, or in no orbital, as between the atoms. Most metals' empty p shells aren't projected on, so their neighbours' counts and shares take in part of that weight.", "These states are calculated without spin–orbit coupling, which would split Ir 5d.", "The remaining notes are on the crystal's structure and ground state.", "The crystal's molecules are separate and have unpaired electrons, so the run could miss a gap that needs those to stay on their own molecules, or the molecules to distort or pair up.", "Without a U, r²SCAN+rVV10 can turn an insulating oxide or halide with moments into a metal.", "The magnetic orders were compared without spin–orbit coupling, which is strong on Ir, and can change which is lowest.", "r²SCAN+rVV10 can give a metal moments that are too large, or that the real one lacks, and can choose the wrong order."], "caution": "The crystal's structure or ground state is in some doubt; see the notes after the results.", "values": {"filled_shells": {"Ir 5d": {"electrons_per_atom": 5.8, "centre_eV": -6.0, "lower_mark_eV": -8.1, "upper_mark_eV": -1.3}, "Cl 3p": {"electrons_per_atom": 4.8, "centre_eV": -2.53, "lower_mark_eV": -5.4, "upper_mark_eV": -0.3}, "F 2p": {"electrons_per_atom": 5.4, "centre_eV": -4.55, "lower_mark_eV": -7.4, "upper_mark_eV": -2.7}}, "states_at_the_fermi_level_per_eV_per_atom": 0.3, "mean_states_per_eV_per_atom_in_ranges_from_the_fermi_level": {"−1.5 to 0 eV": 0.58, "−0.3 to 0 eV": 0.71, "0 to 0.3 eV": 0.9, "0 to 1.5 eV": 0.18}, "shares_at_the_fermi_level_percent": {"Ir 5d": 38, "Cl 3p": 33, "F 2p": 28, "the rest": 1}, "states_at_the_fermi_level_per_eV_per_atom_of_its_element": {"Ir 5d": 1.25, "Cl 3p": 0.28, "F 2p": 0.16}}, "structure": {"cell": {"a": 4.992, "b": 11.003, "c": 7.298, "beta": 95.97}, "sites": [["Ir", "2a", 0, 0, 0], ["Cl", "4e", 0.2052, 0.1447, 0.5361], ["Cl", "4e", 0.4774, 0.6518, 0.1048], ["F", "4e", 0.1113, 0.628, 0.3594], ["F", "4e", 0.1704, 0.573, 0.7108], ["F", "4e", 0.3101, 0.0864, 0.9664]], "relaxed_in": "r²SCAN+rVV10", "starting_structure": "a calculated one from the Materials Project"}, "ground_state": {"method": "r²SCAN+rVV10", "program": "our DFT code", "energy_above_hull_meV_per_atom": 3, "magnetic_order": "ferromagnetic", "kind_of_order_is_decided_in_this_method": false}, "notes_on_the_results": {"notes": ["Within 1.5 eV of the Fermi level the density of states, per eV and atom and averaged over about 0.1 eV, is highest (1.15) at +0.15 eV. It stays above half of that from +0.03 to +0.28 eV. Within 1.5 eV of the Fermi level it is lowest (0.000) at the upper end of that range.", "The remaining notes are on the crystal's structure and ground state.", "The magnetic order is undecided, since the lowest states are too close to rank with confidence.", "Spin–orbit coupling takes the ground state's density of states at the Fermi level from 0.30 to 0.53 per eV per atom. So large a change may come from a sharp peak, and is then unreliable."]}, "run_times": {"this_property": ["Our DFT code, r²SCAN+rVV10 single point with density of states (22 atoms, 140 k-points, 702-point k-mesh for the density of states, spin-polarised): 2.5 min on 16 vCPUs (AMD EPYC)."]}}